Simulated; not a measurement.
{"formula": "Gd2GaGe", "space_group": "Amm2", "property": "Mössbauer parameters", "of": {"nucleus": "155Gd"}, "method": {"name": "r²SCAN", "program": "dft", "known_error": "In our tests its isomer shifts missed 17 measured ones by 0.02 mm/s on average, of a range of 0.7."}, "notes": ["The parameters are for atoms at rest. Velocities are for the γ ray of 86.5 keV. The coupling is eQVzz, for the ground level's tabulated quadrupole moment Q of +1270 mb (Stone, IAEA, INDC(NDS)-0833, 2021). A site's number counts its element's sites in the structure's order.", "The isomer shift is against a source in SmPd₃, from the density at the nucleus by a straight line that is fitted to the measured shifts of 17 sites. Thirteen of those sites are in closely related silicides, and none is in an oxide. In our tests on three metals, Vzz was 0.4 to 1.6 times the measured one.", "Spin–orbit coupling is left out, which can move the gradients at and beside Gd. In our tests it moved some heavy elements' by next to nothing, and Bi's in Bi₂Se₃ by over half.", "The gradients are those of the magnetic state, whose order, uneven filling of the orbitals or slight distortion can give a site a gradient or an asymmetry that the structure's symmetry forbids.", "The remaining notes are on the crystal's structure and ground state.", "r²SCAN can choose the wrong magnetic order in a metal."], "caution": "The crystal's structure or ground state is in some doubt; see the notes after the results.", "values": {"sites": {"Gd1": {"isomer_shift_mm_per_s": 0.47, "quadrupole_coupling_mm_per_s": 1.22, "Vzz_1e21_V_per_m2": 2.77, "asymmetry": 0.31, "Vzz_axis": "along b"}, "Gd2": {"isomer_shift_mm_per_s": 0.46, "quadrupole_coupling_mm_per_s": -3.08, "Vzz_1e21_V_per_m2": -7.0, "asymmetry": 0.33, "Vzz_axis": "along a"}}, "mean_isomer_shift_mm_per_s": 0.46}, "structure": {"cell": {"a": 4.043, "b": 4.324, "c": 10.904}, "sites": [["Gd", "2a", 0, 0, 0], ["Gd", "2b", 0.5, 0, 0.2834], ["Ga", "2a", 0, 0, 0.7164], ["Ge", "2b", 0.5, 0, 0.5677]], "relaxed_in": "r²SCAN", "starting_structure": "a calculated one from the Open Quantum Materials Database"}, "ground_state": {"method": "r²SCAN", "program": "dft", "energy_above_hull_meV_per_atom": 0, "magnetic_order": "ferromagnetic", "kind_of_order_is_decided_in_this_method": false}, "notes_on_the_results": {"notes": ["No hyperfine field is given, since in our tests at Eu and Gd its contact part was 3 to 8 times the whole measured field.", "The remaining notes are on the crystal's structure and ground state.", "The magnetic order is undecided, since the lowest states are too close to rank with confidence."]}, "run_times": {"this_property": ["r²SCAN single point with electric field gradients, 2 runs (4 atoms, spin-polarised): 2.6 min (4,000 k-points) and 4.5 min (10,880 k-points) on 16 vCPUs (Intel Xeon)."]}}